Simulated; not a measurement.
{"formula": "CrIrGa2", "space_group": "Fm-3m", "property": "magnetic ground state among collinear orders", "method": {"name": "r²SCAN", "program": "dft", "known_error": "On metals of V to Ni other than oxides and halides in our tests, it told rightly whether a magnet has a net moment or is an antiferromagnet in 82 of 96, made strong magnets' net moments 14% too large on average, and gave moments to 13 of 22 that have no magnetic order. Its competing phases and elements may have used any of our builds. Put on one zero, their energies agreed within 0.13 meV per atom in nine of ten, but about one magnetic run in fifty ended in another state."}, "notes": ["The moments are spins alone, and a site's is that within a sphere whose radius is about 0.4 of its atom's shortest bond.", "The values with spin–orbit coupling rest on a further run, with no atom moved and the spins started along c. All the others leave it out.", "The polarisation is averaged over about 0.1 eV.", "Moments that are too large can reverse the polarisation's sign, as they do in iron.", "r²SCAN puts the magnetic metals Cr, Fe and Co too low in energy beside many of their compounds, so one that has been made can seem unstable, most of all where that element is among its competing phases.", "In our tests r²SCAN made most magnetic metals' net moments too large, a few by over half. A weak moment can be several times too large, and even a large one may not be real."], "caution": "Some of these results are doubtful; see the notes after them.", "values": {"magnetic_order": "ferromagnetic", "kind_of_order_is_decided_in_this_method": true, "net_moment_μB_per_formula_unit": 3.31, "magnetisation_T": 0.69, "site_moments_μB": {"Cr": 3.23, "Ga": -0.05}, "spin_polarisation_at_fermi_level_percent": 73, "with_spin_orbit": {"sizes_of_spin_moments_μB": {"Cr": 3.22}, "net_spin_moment_μB_per_formula_unit": 3.29}, "without_it_on_the_same_k_points": {"sizes_of_spin_moments_μB": {"Cr": 3.23}, "net_spin_moment_μB_per_formula_unit": 3.3}, "list_of_orders": [{"order": "parallel spins", "energy_meV_per_magnetic_atom": 0}, {"order": "spins opposed in 1/4 of the Cr–Cr pairs at 4.30 Å and half at 6.08 Å", "energy_meV_per_magnetic_atom": 43}, {"order": "spins opposed in half of the Cr–Cr pairs at 4.30 Å and all at 6.08 Å", "energy_meV_per_magnetic_atom": 122}, {"order": "spins opposed in 2/3 of the Cr–Cr pairs at 4.30 Å and 1/3 at 6.08 Å", "energy_meV_per_magnetic_atom": 230}]}, "structure": {"cell": {"a": 6.081}, "sites": [["Cr", "4a", 0, 0, 0], ["Ir", "4b", 0.5, 0.5, 0.5], ["Ga", "8c", 0.25, 0.25, 0.25]], "relaxed_in": "r²SCAN", "starting_structure": "a calculated one from the Alexandria database"}, "ground_state": {"method": "r²SCAN", "program": "dft", "energy_above_hull_meV_per_atom": 34}, "notes_on_the_results": {"notes": ["By their coarse meshes of k-points, the list's energies can be several meV off.", "In a separate calculation of its elastic constants at 0 K, a strain lowered the structure's energy, so it came out mechanically unstable. These values are for it undistorted.", "This is the lowest state found from five collinear starts. The list's distances and energies, per Cr, are from rougher runs with fewer k-points, on the structure relaxed from parallel spins. With the two compared states relaxed and with the full k-points, the best other state lies 34 meV per Cr higher. The best other state turns over less often than the simplest orders do, as with two layers up and two down, or unevenly, as with one spin in four. Against parallel spins, the lowest of the simplest lies at +116 meV per Cr with the full k-points. The list leaves out further states, from +277 up."]}}